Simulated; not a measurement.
{"formula": "K6ZnP5", "space_group": "Pmmn", "property": "band gap", "method": {"name": "HSE06, without phonons or spin–orbit coupling", "program": "dft", "known_error": "In our tests HSE06 closed several narrow gaps, of up to 0.3 eV, and an optical one of 0.75 eV. A zero can also be false where the real crystal has a lower symmetry."}, "values": {"band_gap_eV": 0.0}, "structure": {"origin_choice": 2, "cell": {"a": 5.123, "b": 13.154, "c": 10.235}, "sites": [["K", "2a", 0.25, 0.25, 0.1216], ["K", "2a", 0.25, 0.25, 0.764], ["K", "4e", 0.25, 0.1045, 0.4499], ["K", "4e", 0.25, 0.5236, 0.8303], ["Zn", "2b", 0.25, 0.75, 0.4426], ["P", "2b", 0.25, 0.75, 0.6642], ["P", "4e", 0.25, 0.6086, 0.2965], ["P", "4e", 0.25, 0.6646, 0.0971]], "relaxed_in": "r²SCAN+rVV10", "starting_structure": "a guess, made by putting other elements into another crystal's structure, and relaxing or resizing it with learned potentials"}, "ground_state": {"method": "r²SCAN+rVV10", "program": "dft", "energy_above_hull_meV_per_atom": 7, "band_gap_eV": 0.0, "magnetic_order": "none"}, "notes_on_the_results": {"notes": ["The remaining notes are on the crystal's structure and ground state.", "The ground state's Fermi level lies about 0.6 eV below a gap of about 0.5 eV, with 2 holes between them for every 24 atoms."]}, "run_times": {"this_property": ["HSE06 single point with band energies (24 atoms, 20 k-points, bands at 9 k-points): 52 s on 32 vCPUs (Intel Xeon)."]}}